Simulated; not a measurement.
{"formula": "KPbVBr6", "space_group": "P-31c", "property": "magnetic ground state among collinear orders", "method": {"name": "r²SCAN+U+rVV10 (U = 1 eV on V)", "program": "dft", "known_error": "On oxides and halides with a U in our tests, it told rightly whether a magnet has a net moment or is an antiferromagnet in 158 of 184, missed measured ordered moments by 0.3 μB on average, and gave an order to 10 of 11 that really have none. Its competing phases and elements may have used any of our builds. Put on one zero, their energies agreed within 0.13 meV per atom in nine of ten, but about one magnetic run in fifty ended in another state."}, "notes": ["The moments are spins alone, and a site's is that within a sphere whose radius is about 0.4 of its atom's shortest bond.", "The values with spin–orbit coupling rest on a further run, with no atom moved and the spins started along c. All the others leave it out.", "In our tests on five chlorides and bromides, the gap in r²SCAN with a U was up to 1.5 eV too narrow."], "caution": "Some of these results are doubtful; see the notes after them.", "structure": {"cell": {"a": 7.341, "c": 12.962}, "sites": [["K", "2b", 0, 0, 0], ["Pb", "2c", "1/3", "2/3", 0.25], ["V", "2d", "2/3", "1/3", 0.25], ["Br", "12i", 0.0464, 0.3887, 0.6341]], "relaxed_in": "r²SCAN+U+rVV10 (U = 1 eV on V)", "starting_structure": "a calculated one from the Alexandria database"}, "values": {"magnetic_order": "ferromagnetic", "kind_of_order_is_decided_in_this_method": false, "net_moment_μB_per_formula_unit": 2.0, "magnetisation_T": 0.077, "site_moments_μB": {"V": 1.86}, "with_spin_orbit": {"sizes_of_spin_moments_μB": {"V": 1.86}, "net_spin_moment_μB_per_formula_unit": 2.0}, "without_it_on_the_same_k_points": {"sizes_of_spin_moments_μB": {"V": 1.86}, "net_spin_moment_μB_per_formula_unit": 2.0}, "list_of_orders": [{"order": "parallel spins", "energy_meV_per_magnetic_atom": 0}, {"order": "spins opposed in none of the V–V pairs at 7.34 Å and half at 7.74 Å", "energy_meV_per_magnetic_atom": 0.3}, {"order": "spins opposed in none of the V–V pairs at 7.34 Å and all at 7.74 Å", "energy_meV_per_magnetic_atom": 0.7}, {"order": "spins opposed in 2/3 of the V–V pairs at 7.34 Å and 1/3 at 7.74 Å", "energy_meV_per_magnetic_atom": 1.3}]}, "ground_state": {"method": "r²SCAN+U+rVV10", "program": "dft", "energy_above_hull_meV_per_atom": 45}, "notes_on_the_results": {"notes": ["By their coarse meshes of k-points, the list's energies can be several meV off.", "The magnetic order is undecided, since the lowest states are too close to rank with confidence. One of them has opposed spins and no net moment, and the values are for another. The spins lie 7.3 Å or more apart and hardly couple, so they would be paramagnetic at all but the lowest temperatures.", "This is the lowest state found from seven collinear starts. The list's distances and energies, per V, are from rougher runs with fewer k-points, on the structure relaxed from parallel spins. With the full k-points, and relaxed only where that promised a gain, the best other state lies 0.3 meV per V higher. In the rougher runs, an opposed order at +1.3 meV per V has a gap in r²SCAN+U+rVV10 that is 0.11 eV wider than parallel spins'. The list leaves out further states, from +1.4 up.", "The electrons with a U may settle in several states, and this is the lowest that a search found in this cell."]}}